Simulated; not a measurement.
{"material": "amorphous Fe₅₂B₃₂Co₁₆", "nominal_atomic_percent": {"B": 32.0, "Co": 16.0, "Fe": 52.0}, "how_its_cells_were_made": "The learned potential PET-OMat-S 1.0 cooled 4 melts of about 100 atoms (starting temperature 2500 to 2800 K) at 69 to 77 K/ps, with its pressure corrected to DFT's, to 45% of their starting temperature, and then to 300 K in a few ps. VASP, in r²SCAN at one k-point, with collinear spin from a ferromagnetic start, then relaxed each glass's atoms and volume at 0 K. So fast a quench leaves more disorder than a real glass has, and the composition may really crystallise or unmix.", "cell": "Number 1 of 4. One cell's values scatter about the glass's.", "atoms_in_the_cell": {"B": 32, "Co": 16, "Fe": 52}, "structure": {"method": "A learned potential's quench, relaxed in r²SCAN by VASP.", "cubic_cell_side_angstrom": 9.839, "positions_angstrom": {"B": [[2.91, 2.19, 8.56], [8.97, 8.44, 0.24], [1.19, 1.98, 4.92], [2.14, 3.45, 4.31], [5.61, 0.54, 8.13], [7.3, 9.04, 5.62], [3.86, 4.69, 8.29], [2.8, 5.1, 3.73], [4.31, 8.01, 2.83], [9.31, 2.36, 9.83], [2.28, 3.8, 8.95], [0.66, 8.88, 9.41], [1.04, 3.43, 6.06], [1.32, 9.59, 2.92], [0.58, 8.4, 4.02], [9.4, 6.39, 7.61], [0.87, 5.96, 1.33], [6.0, 2.78, 0.16], [5.51, 1.84, 4.16], [9.55, 4.72, 2.08], [7.9, 1.22, 2.05], [7.78, 4.14, 5.07], [3.15, 6.33, 7.92], [7.72, 0.85, 5.23], [6.75, 5.82, 0.92], [5.72, 6.8, 6.48], [3.67, 9.47, 5.37], [3.68, 4.99, 1.96], [8.75, 5.72, 4.84], [4.75, 3.67, 6.26], [3.57, 1.6, 1.81], [2.29, 6.78, 6.49]], "Co": [[9.12, 4.69, 6.57], [7.88, 4.98, 3.12], [5.7, 4.43, 1.94], [2.89, 3.45, 6.98], [9.38, 9.46, 5.89], [1.4, 8.7, 7.33], [7.85, 5.72, 8.76], [9.47, 2.69, 2.01], [1.68, 5.18, 5.34], [9.57, 0.8, 8.48], [2.15, 0.33, 9.14], [1.46, 1.29, 6.82], [4.67, 8.85, 9.26], [3.81, 3.21, 3.08], [1.78, 9.83, 4.88], [5.04, 6.53, 8.36]], "Fe": [[0.05, 0.53, 1.07], [6.71, 0.06, 3.63], [7.56, 2.49, 3.68], [0.37, 7.15, 5.79], [6.42, 4.82, 6.9], [5.77, 4.65, 9.33], [0.57, 2.98, 8.09], [5.53, 0.45, 5.84], [7.86, 3.07, 8.36], [4.11, 0.39, 3.52], [6.56, 5.99, 4.75], [8.34, 7.78, 4.01], [5.51, 9.28, 1.58], [6.6, 2.57, 6.01], [2.97, 9.31, 1.54], [6.27, 8.53, 7.49], [7.53, 0.74, 7.34], [2.61, 7.83, 9.36], [7.84, 7.06, 6.36], [5.62, 3.91, 4.39], [1.77, 2.25, 0.58], [2.59, 6.8, 2.21], [0.51, 8.1, 1.87], [4.42, 1.21, 9.84], [0.5, 6.21, 3.45], [5.36, 8.09, 4.81], [2.73, 7.6, 4.5], [7.98, 9.0, 1.87], [7.78, 3.84, 0.87], [6.9, 7.77, 9.81], [7.11, 0.94, 9.78], [0.33, 6.85, 9.38], [4.07, 5.63, 5.93], [6.45, 7.18, 2.56], [3.9, 8.03, 6.82], [9.36, 0.71, 3.67], [2.64, 5.54, 0.1], [3.64, 0.54, 7.37], [8.62, 6.49, 1.35], [3.88, 3.45, 0.5], [3.59, 2.0, 5.24], [1.8, 1.72, 2.97], [0.21, 4.41, 0.06], [1.37, 5.32, 7.72], [9.84, 3.72, 4.14], [5.16, 2.62, 7.99], [9.08, 2.22, 5.97], [8.74, 8.41, 8.04], [4.69, 6.81, 0.98], [5.78, 1.93, 2.03], [4.56, 6.03, 3.49], [1.71, 4.19, 2.17]]}}, "density": {"method": "The volume that VASP's r²SCAN gave after the learned potential's quench.", "known_error": "Against 31 measured amorphous metals it was 3% high on average, and its root-mean-square error in a change was 9%.", "g_per_cm3": 7.31}}